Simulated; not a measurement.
{"formula": "K3Y2ScS6", "space_group": "C2/m", "property": "phonon spectrum", "method": {"name": "harmonic phonons by finite displacements in r²SCAN+rVV10", "program": "The DFT code for the forces and phonopy 4.13 for the interpolation, with our own scripts for the force constants and sums", "known_error": "In our tests of r²SCAN on insulators without moments, the highest optical frequency at Γ, without any longitudinal shift, was typically 1.3% from the measured one (91 crystals) and the entropy at 298 K 1.2% (62), with nine in ten within about 6 and 4%, but one soft polar mode was 30% too low."}, "notes": ["The force constants are from frozen waves at 6 distinct wavevectors, on a superlattice that is at least 13 Å across.", "The LO–TO splitting is from Born charges and ε∞ found by perturbation theory with r²SCAN.", "The optical frequencies at Γ are without the shift of the longitudinal modes.", "The sums over the modes are given whether or not the crystal survives to each temperature, and leave out anharmonicity and thermal expansion.", "An instability between the calculated wavevectors could be missed, as could a weak one to a uniform strain.", "The Debye temperature is that of a Debye spectrum with the same mean frequency, and can lie far from the usual one, which rests on the sound waves.", "The dispersion's lines are in the reciprocal axes of the conventional cell, and run from Γ up to the wave that doubles the primitive cell. A point with * is interpolated, which is least sure for the lowest branches, and can make a real mode imaginary. At ζ = 0 the longitudinal modes have their shift for that direction.", "Wavevectors q are in the reciprocal axes of the conventional cell. After ≡ comes the shortest equivalent one.", "The remaining notes are on the crystal's structure and ground state.", "The gap in r²SCAN+rVV10 is typically 20 to 30% too narrow, by our tests."], "structure": {"cell": {"a": 6.85, "b": 11.867, "c": 7.606, "beta": 107.5}, "sites": [["K", "2a", 0, 0, 0], ["K", "4g", 0, 0.3313, 0], ["Y", "4h", 0, 0.1664, 0.5], ["Sc", "2d", 0, 0.5, 0.5], ["S", "4i", 0.2461, 0, 0.7012], ["S", "8j", 0.2275, 0.3394, 0.7007]], "relaxed_in": "r²SCAN+rVV10", "starting_structure": "a calculated one from the Alexandria database"}, "values": {"has_imaginary_modes": false, "highest_frequency_cm-1": 342, "optical_frequencies_at_gamma_cm-1": [110, 111, 114, 123, 125, 125, 132, 132, 138, 138, 168, 168, 178, 183, 183, 200, 201, 215, 216, 225, 225, 225, 229, 234, 235, 253, 254, 260, 262, 269, 274, 286, 295], "highest_longitudinal_frequency_at_gamma_cm-1": 342, "frequencies_at_zone_boundary_cm-1": {"q = (0, 0, 1/2)": [56, 56, 94, 96, 98, 110, 122, 124, 127, 130, 135, 137, 138, 162, 168, 168, 182, 182, 200, 202, 214, 215, 224, 227, 228, 230, 234, 234, 253, 253, 261, 261, 270, 274, 301, 339], "q = (1, 0, 0) ≡ (0, 1, 0)": [74, 76, 94, 97, 98, 110, 118, 121, 123, 124, 132, 137, 143, 143, 160, 162, 162, 195, 201, 205, 217, 218, 218, 228, 231, 232, 233, 252, 257, 265, 265, 268, 274, 286, 305, 319], "q = (1/2, 1/2, 0)": [75, 81, 90, 102, 104, 112, 116, 121, 124, 125, 131, 140, 143, 147, 153, 162, 169, 184, 202, 208, 214, 216, 220, 230, 231, 232, 234, 250, 258, 261, 266, 271, 275, 286, 302, 316], "q = (1, 0, 1/2) ≡ (0, 1, 1/2)": [77, 84, 100, 103, 106, 106, 113, 113, 114, 122, 129, 141, 146, 148, 149, 171, 177, 184, 204, 205, 215, 217, 221, 227, 231, 232, 234, 251, 257, 259, 271, 271, 283, 285, 292, 304], "q = (1/2, 1/2, 1/2)": [77, 84, 92, 97, 101, 105, 110, 112, 120, 123, 132, 137, 145, 146, 151, 167, 175, 195, 202, 205, 218, 218, 221, 229, 229, 231, 231, 252, 258, 258, 268, 271, 281, 285, 295, 309]}, "dispersion_cm-1": {"(ζ, 0, 0)": {"ζ = 0": [0, 0, 0, 110, 111, 114, 123, 125, 125, 132, 132, 138, 138, 168, 169, 178, 183, 194, 200, 201, 216, 225, 225, 225, 229, 233, 234, 252, 254, 260, 262, 269, 274, 286, 291, 338], "ζ = 1/2*": [85, 86, 91, 95, 103, 108, 111, 119, 120, 125, 133, 139, 141, 154, 155, 162, 179, 181, 202, 204, 214, 217, 220, 227, 231, 235, 238, 250, 253, 260, 263, 265, 272, 293, 297, 324], "ζ = 1": [74, 76, 94, 97, 98, 110, 118, 121, 123, 124, 132, 137, 143, 143, 160, 162, 162, 195, 201, 205, 217, 218, 218, 228, 231, 232, 233, 252, 257, 265, 265, 268, 274, 286, 305, 319]}, "(0, ζ, 0)": {"ζ = 0": [0, 0, 0, 110, 111, 114, 123, 125, 125, 132, 132, 138, 138, 168, 169, 178, 183, 194, 200, 201, 215, 225, 225, 225, 229, 233, 235, 253, 253, 260, 262, 269, 274, 286, 295, 338], "ζ = 1/2*": [38, 54, 77, 98, 110, 114, 116, 119, 127, 128, 133, 135, 140, 143, 158, 172, 190, 190, 200, 202, 214, 223, 223, 230, 230, 231, 243, 247, 256, 259, 264, 274, 283, 283, 286, 332], "ζ = 1": [74, 76, 94, 97, 98, 110, 118, 121, 123, 124, 132, 137, 143, 143, 160, 162, 162, 195, 201, 205, 217, 218, 218, 228, 231, 232, 233, 252, 257, 265, 265, 268, 274, 286, 305, 319]}, "(0, 0, ζ)": {"ζ = 0": [0, 0, 0, 110, 111, 114, 123, 125, 125, 132, 132, 138, 138, 168, 169, 182, 183, 200, 201, 206, 215, 216, 225, 225, 225, 229, 234, 235, 253, 254, 260, 262, 269, 274, 286, 342], "ζ = 1/4*": [36, 36, 59, 105, 107, 110, 122, 125, 127, 130, 132, 138, 138, 167, 169, 182, 182, 188, 200, 202, 215, 215, 224, 226, 227, 229, 234, 235, 253, 253, 261, 261, 270, 275, 294, 341], "ζ = 1/2": [56, 56, 94, 96, 98, 110, 122, 124, 127, 130, 135, 137, 138, 162, 168, 168, 182, 182, 200, 202, 214, 215, 224, 227, 228, 230, 234, 234, 253, 253, 261, 261, 270, 274, 301, 339]}}, "density_of_states": {"bin_width_cm-1": 20, "percent_of_modes": [0, 0, 1, 3, 6, 12, 13, 7, 4, 6, 9, 14, 9, 9, 5, 2, 1, 0]}, "mean_frequency_cm-1": 187, "mean_frequency_by_element_cm-1": {"K": 133, "Y": 150, "Sc": 199, "S": 224}, "debye_temperature_of_the_mean_frequency_K": 359, "widest_gap_cm-1": 0, "zero_point_energy_meV_per_atom": 34.8, "vibrational_free_energy_meV_per_atom": {"50 K": 34, "100 K": 32, "200 K": 15, "298 K": -11, "600 K": -136, "1000 K": -360}, "vibrational_entropy_J_per_K_mol_atoms": {"50 K": 2.3, "100 K": 9.0, "200 K": 21.6, "298 K": 30.5, "600 K": 47.2, "1000 K": 59.8}, "isochoric_heat_capacity_J_per_K_mol_atoms": {"50 K": 5.5, "100 K": 14.3, "200 K": 21.2, "298 K": 23.1, "600 K": 24.5, "1000 K": 24.8}, "isochoric_specific_heat_at_298_K_J_per_g_K": 0.522, "mean_on_site_force_constant_N_per_m": {"K": 43, "Y": 143, "Sc": 118, "S": 101}, "rms_displacement_along_one_axis_at_298_K_Å": {"K": 0.118, "Y": 0.085, "Sc": 0.088, "S": 0.09}, "rms_displacement_along_one_axis_at_0_K_Å": {"K": 0.059, "Y": 0.04, "Sc": 0.047, "S": 0.052}, "rms_displacement_by_axis_at_298_K_Å": {"K": {"a": 0.123, "b": 0.122, "c": 0.108}, "Y": {"a": 0.082, "b": 0.081, "c": 0.091}, "Sc": {"a": 0.085, "b": 0.085, "c": 0.094}, "S": {"a": 0.09, "b": 0.089, "c": 0.091}}}, "ground_state": {"method": "r²SCAN+rVV10", "program": "dft", "energy_above_hull_meV_per_atom": 8, "magnetic_order": "none"}, "notes_on_the_results": {"notes": ["The zone's boundary is listed only where a wave doubles the cell. The softest mode there has 51% of its kinetic energy on Y, 37% on S and 12% on Sc, and moves the atoms mostly along b.", "The spectrum has no gap wider than 6 cm⁻¹."]}, "run_times": {"this_property": ["r²SCAN+rVV10 single point, 100 runs: from 13 s (12 atoms, 128 k-points) to 58 s (24 atoms, 64 k-points) on 16 vCPUs (Intel Xeon), summing to 54 min.", "r²SCAN DFPT permittivity and Born charges with their ground state (12 atoms, 60 k-points, further k-points of its own for the field's response): 35 s on 16 vCPUs (Intel Xeon).", "phonopy, phonon spectrum and thermal properties from given force constants (12 atoms): 9 s on 4 vCPUs (Intel Xeon).", "phonopy, phonon density of states from given force constants (12 atoms): 4 s on 4 vCPUs (Intel Xeon).", "phonopy, phonon dispersion from given force constants (12 atoms): 2 s on 4 vCPUs (Intel Xeon).", "Together these used 15 vCPU-hours."]}}